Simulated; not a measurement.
{"formula": "Au2(Se2O5)(SeO3)2", "space_group": "C2/c", "property": "point defect", "of": {"defect": "F on O's site", "site": ["O", "8f", 0.1285, 0.0451, 0.7537]}, "method": {"name": "DD-RSH-CAM supercell at one k-point, with the atoms held where r²SCAN left them after a search in PBEsol, and corrected for its size", "program": "VASP 6.6.1, with our DFT code for the band gap and the permittivities, and pydefect 0.10.1 for the correction", "known_error": "Seventeen donors' levels were 0.19 eV from measured ones on average, but the six deeper than 0.1 eV were 0.4 off and the worst 1.7."}, "notes": ["Only the nearest neighbours are listed, so longer bonds may be left out.", "The remaining notes are on the crystal's structure and ground state.", "In our tests on compounds of Rh, Ir, Pd, Pt or Au with oxygen or a halogen, the gap in r²SCAN was typically 30 to 50% narrower than HSE06's, which may itself be too wide."], "caution": "Some of these results are doubtful; see the notes after them.", "values": {"host_band_gap_eV": 4.22, "stable_charges": [1, 0], "further_charges_may_be_stable": true, "transition_levels": [{"charges": "+1/0", "above_valence_band_eV": 2.58, "below_conduction_band_eV": 1.64}]}, "structure": {"cell": {"a": 20.503, "b": 4.189, "c": 13.412, "beta": 115.25}, "sites": [["Au", "4a", 0, 0, 0], ["Au", "4c", 0.25, 0.25, 0], ["Se", "8f", 0.0757, 0.2509, 0.2486], ["Se", "8f", 0.1675, 0.2377, 0.5877], ["O", "4e", 0, 0.0173, 0.25], ["O", "8f", 0.0342, 0.3575, 0.1096], ["O", "8f", 0.0966, 0.0102, 0.499], ["O", "8f", 0.1285, 0.0451, 0.7537], ["O", "8f", 0.1772, 0.4122, 0.4777], ["O", "8f", 0.2337, 0.0501, 0.1243]], "relaxed_in": "r²SCAN", "starting_structure": "a measured one from the Crystallography Open Database"}, "ground_state": {"method": "r²SCAN", "program": "our DFT code", "energy_above_hull_meV_per_atom": 0, "magnetic_order": "none"}, "notes_on_the_results": {"notes": ["Charges from +1 to −1 were calculated, in a supercell of 102 atoms whose images lie 12.0 Å apart. There, at one mean-value k-point, away from Γ, VASP relaxed 13 defect structures with PBEsol, and then, with r²SCAN, the best at each charge that the defect held. A relaxation stops, often at its first step in the second functional, once it is predicted to gain under 4 meV more in the first or 8 meV in the second, and that gain is counted. One that runs out of steps may have up to 50 meV left. The size correction (after Kumagai and Oba) uses a static permittivity of 5.4 to 10.7 by axis. Of three sites it is on the one that is lowest at a charge of +1, by 0.22 and 1.09 eV in PBEsol. Its other charges were started only there, and on another site its levels may differ. Of the six sites that O has, only three were calculated.", "VASP then ran DD-RSH-CAM on four of the defect's structures and on the perfect cell, with the atoms held. Those are the states that were stable in r²SCAN or might become so, and the hybrid hasn't tested any other charge. The valence-band top is the perfect cell's highest level, moved by r²SCAN's step from its k-point to the true top, and the gap of 4.2 eV is DD-RSH-CAM's by our DFT code. These values leave out spin–orbit coupling, which widens the ground state's gap by 0.05 eV. DD-RSH-CAM's share of exact exchange falls from 100% at short range to 23% at long range, which is the inverse of the crystal's electronic permittivity, and is half way between at 0.4 Å. Where a band edge is made of d levels whose shell isn't full, DD-RSH-CAM's gap can be far too wide: by 1 to 3 eV in the monoxides from MnO to NiO (Liu et al., 2020, J. Phys.: Condens. Matter 32, 015502). In our tests it is 0.7 eV too wide in TiO₂, whose shell is empty, and in LiCoO₂, whose cobalt has no moment, it is 6.5 eV where HSE06 gives 4.2.", "As the Fermi level rises through the gap, the defect's charge goes from +1 to 0. (+1/0) lies 2.58 eV above the valence-band top and 1.64 eV below the conduction-band bottom. No negative state was found to be stable in the gap (but no starting structure put a second electron into the first one's distortion).", "Counting from the valence-band top, the study from r²SCAN's energies, in HSE06's gap of 3.0 eV, has (+1/0) at 1.93 eV. That puts (+1/0) 1.05 eV below HSE06's conduction-band bottom. That study's energy at a charge of 0 isn't plain r²SCAN's, whose self-interaction tends to spread a carrier. The trapped electron's energy is taken from its orbital, as calculated in the same structure without that carrier. Not all of that study's levels are settled.", "At a charge of +1, it has 1 Se at 1.77 Å, where O had 1 Se at 1.63 Å, and lies 0.3 Å off the site. At a charge of 0, with one unpaired electron and 59% of the atoms' spin on one Au, it has 1 Se at 1.78 Å, where O had 1 Se at 1.63 Å, and lies 0.3 Å off the site.", "At a charge of −1, DD-RSH-CAM leaves a force of 1.7 eV/Å, net of any in the perfect cell, on an atom of a localised state that misses being stable by 0.40 eV, so that state might gain up to some tenths of an eV by relaxing. With self-interaction taken out, the study in r²SCAN traps an electron 1.05 eV from the conduction-band bottom, at a charge of 0. Methods can differ by half an eV or more on such a carrier, even on one structure."]}, "run_times": {"this_property": ["Our DFT code, r²SCAN DFPT permittivity and Born charges with their ground state (34 atoms, 40 k-points, further k-points of its own for the field's response): 57 s on 16 vCPUs (Intel Xeon).", "Our DFT code, RPA@r²SCAN dielectric matrix at one q-point with its ground state (34 atoms, 3 k-points, 2,173 empty bands, 100 eV screening cutoff): 3.0 min on 16 vCPUs (Intel Xeon).", "Our DFT code, DD-RSH-CAM single point (34 atoms, 24 k-points): 5.2 min on 32 vCPUs (Intel Xeon).", "Our DFT code, DD-RSH-CAM's screened stand-in single point with band energies (34 atoms, 24 k-points, bands at 3 k-points): 7.8 min on 32 vCPUs (Intel Xeon).", "Our DFT code, r²SCAN single point (34 atoms, 24 k-points): 18 s on 4 vCPUs (AMD EPYC).", "Our DFT code, HSE06 single point with band energies (34 atoms, 24 k-points, bands at 3 k-points): 4.2 min on 32 vCPUs (AMD EPYC).", "Our DFT code, r²SCAN single point with band energies (34 atoms, 48 k-points, bands at 4 k-points): 16 s on 16 vCPUs (AMD EPYC).", "Our DFT code, r²SCAN DFPT Γ-point phonons, permittivity and Born charges with their ground state (34 atoms, 40 k-points, further k-points of its own for the field's response): 3.6 min on 16 vCPUs (AMD EPYC).", "pydefect, finite-size charge corrections, 20 runs: 2 to 4 s each on 4 vCPUs, summing to 58 s.", "Its runs, timed or not, include those on the perfect crystal, and the semilocal search for the defect's structures."]}}